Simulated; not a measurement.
{"formula": "CrPSe3", "space_group": "P2_1/m", "property": "magnetic ordering temperature, exchange couplings and magnons", "method": {"name": "r²SCAN linear response, with a classical Monte Carlo", "program": "The DFT code and UppASD 6.0.2"}, "notes": ["These values belong to the calculated collinear order, which may well not be the real one, and another order would have others.", "The spins are turned slightly, with all the electrons free to relax, and the energy is mapped on E = −Σ J e·e over pairs of unit vectors, so a positive J favours parallel spins.", "The Curie–Weiss temperature is much rougher than an ordering temperature, and can have the wrong sign where couplings compete.", "A coupling's neighbours are the number of such pairs that an atom of its first site has, on average.", "With the same couplings, quantum spins S would have mean-field and Curie–Weiss temperatures (S + 1)/S times as large as these classical ones.", "The remaining notes are on the crystal's structure and ground state.", "Without a U, the gap in r²SCAN+rVV10 of a compound with moments on an open d shell can be several times too narrow.", "r²SCAN+rVV10 can choose the wrong magnetic order, or give one to a crystal that really has none."], "caution": "Some of these results are doubtful; see the notes after them.", "values": {"curie_temperature_K": 115, "mean_field_temperature_K": 205, "curie_weiss_temperature_K": 205, "model_keeps_the_order": true, "magnon_bandwidth_meV": 63, "spin_wave_stiffness_meV_Å2": 84, "exchange_stiffness_pJ_per_m": 0.9, "mean_spins_with_what_they_induce_μB": {"Cr": 3.0}, "chief_couplings": [{"pair": "Cr–Cr", "distance_Å": 3.57, "neighbours": 1, "J_meV": 23.4}, {"pair": "Cr–Cr", "distance_Å": 3.71, "neighbours": 1, "J_meV": 8.3}, {"pair": "Cr–Cr", "distance_Å": 3.73, "neighbours": 1, "J_meV": 11.8}, {"pair": "Cr–Cr", "distance_Å": 6.17, "neighbours": 2, "J_meV": 1.8}, {"pair": "Cr–Cr", "distance_Å": 6.39, "neighbours": 2, "J_meV": -0.46}, {"pair": "Cr–Cr", "distance_Å": 6.39, "neighbours": 1, "J_meV": 0.1}, {"pair": "Cr–Cr", "distance_Å": 6.47, "neighbours": 2, "J_meV": 0.7}, {"pair": "Cr–Cr", "distance_Å": 7.22, "neighbours": 2, "J_meV": 1.3}]}, "structure": {"cell": {"a": 6.174, "b": 11.258, "c": 6.991, "beta": 112.96}, "sites": [["Cr", "4f", 0.2444, 0.0841, 0.4721], ["P", "2e", 0.6266, 0.25, 0.2246], ["P", "2e", 0.7849, 0.25, 0.5721], ["Se", "2e", 0.0032, 0.25, 0.2186], ["Se", "2e", 0.4976, 0.25, 0.6914], ["Se", "4f", 0.0199, 0.0936, 0.7123], ["Se", "4f", 0.4761, 0.0445, 0.2539]], "relaxed_in": "r²SCAN+rVV10", "starting_structure": "a calculated one from the Materials Project"}, "measured": ["The measured magnetic order is antiferromagnetic, an incommensurate spin-density wave, at 25 K, by neutron diffraction, on a powder, for the crystal whose published structure has space group C2/m (Mallesh et al., arXiv:2210.15094, 2022).", "The measured Néel temperature is about 126 K, from the magnetic susceptibility, on a polycrystal, for the crystal whose published structure has space group C2/m (Mallesh et al., arXiv:2210.15094, 2022).", "A real order can be non-collinear, or repeat over a longer distance than any of the few arrangements that are calculated."], "ground_state": {"method": "r²SCAN+rVV10", "program": "dft", "energy_above_hull_meV_per_atom": 26, "magnetic_order": "ferromagnetic", "kind_of_order_is_decided_in_this_method": false}, "notes_on_the_results": {"notes": ["In this calculation it is an insulator, with a gap of 0.50 eV. That is judged on a k-mesh, between whose points so narrow a gap may close.", "All of one atom's couplings add up to: Cr +53.1 meV. The model fades them out between 7 and 14 Å, and each sum is of the faded ones, though the chief couplings are given whole.", "In the model this order is stable against every small turn, so no spiral, canting or other order lies lower.", "The magnons are from linear spin-wave theory without anisotropy. Their stiffness is the geometric mean of three principal values that run from 19 to 190 meV Å².", "The response is on a k-mesh of 36 points, with a smearing of 0.05 eV.", "For Cr, Mn, Fe and Ni, r²SCAN's couplings are usually too strong (judging by Alaei et al., arXiv:2504.15764). Classical spins order too low, which partly hides that in the temperature.", "The remaining notes are on the crystal's structure and ground state.", "The crystal's relaxation began in space group C2/m with 10 atoms in the primitive cell, and didn't keep that symmetry.", "The magnetic order is undecided, since an order that lay near or below parallel spins in rougher runs has no final run on this structure.", "The gap depends on the magnetic order: on the k-points of the final runs in r²SCAN+rVV10, an order with opposed spins at +18.7 meV per Cr has a gap about 0.5 eV wider than the given order's."]}, "run_times": {"this_property": ["r²SCAN single point (40 atoms, 20 k-points, spin-polarised, light settings): 15 s on 16 vCPUs (AMD EPYC).", "r²SCAN single point with exchange couplings (40 atoms, 36 k-points, spin-polarised): 12 min on 16 vCPUs (Intel Xeon).", "UppASD, classical Heisenberg Monte Carlo temperature scan with the model's ground state and spin waves (8 spins and 424 couplings per cell, supercells of some thousands of spins): 1.9 min on 2 vCPUs (AMD EPYC).", "Together these used 3.3 vCPU-hours."]}}